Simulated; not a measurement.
{"formula": "Cs2K2HgAs2", "space_group": "R-3m", "property": "band gap", "method": {"name": "HSE06, without phonons or spin–orbit coupling, but for the values that name the coupling", "program": "dft", "known_error": "In our tests on 150 semiconductors to which it gave 1 to 4 eV, HSE06 missed the measured gap by 0.3 eV on average, and was up to about 1 eV too narrow in ionic ones."}, "notes": ["The change that spin–orbit coupling makes to the gap is from HSE06 made self-consistent with it.", "Coordinates of k are in the reciprocal axes of the conventional cell."], "values": {"band_gap_eV": 1.3, "gap_type": "indirect", "valence_top_at": "zone-boundary point k = (0.5, 0, 0.5)", "conduction_bottom_at": "Γ", "least_direct_gap_eV": 1.49, "least_direct_gap_at": "Γ", "band_gap_with_spin_orbit_eV": 1.3, "least_direct_gap_with_spin_orbit_eV": 1.4}, "structure": {"cell": {"a": 5.83, "c": 29.965}, "sites": [["Cs", "6c", 0, 0, 0.2045], ["K", "6c", 0, 0, 0.3821], ["Hg", "3a", 0, 0, 0], ["As", "6c", 0, 0, 0.0827]], "relaxed_in": "r²SCAN+rVV10", "starting_structure": "a calculated one from the Open Quantum Materials Database"}, "ground_state": {"method": "r²SCAN+rVV10", "program": "dft", "energy_above_hull_meV_per_atom": 12, "band_gap_eV": 0.92, "band_gap_with_spin_orbit_eV": 0.92, "magnetic_order": "none"}, "run_times": {"this_property": ["HSE06 single point with band energies, 2 runs (7 atoms): 11 s (16 k-points, bands at 1 k-point) and 34 s (50 k-points, bands at 2 k-points) on 16 vCPUs (Intel Xeon).", "HSE06+SOC single point with band energies (7 atoms, 16 k-points, bands at 1 k-point): 2.0 min on 16 vCPUs (Intel Xeon).", "Together these used 44 vCPU-minutes."]}}